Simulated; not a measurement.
{"formula": "Sc2S3", "space_group": "C2/c", "property": "Seebeck coefficient against doping and temperature", "of": {"carriers": "holes"}, "method": {"name": "Boltzmann equation at a constant relaxation time, on HSE06's bands with spin–orbit coupling, as our own script fitted them to its levels and r²SCAN's", "program": "The DFT code and BoltzTraP2 26.3.1", "known_error": "In our only tests with gaps over 1 eV in r²SCAN, on three oxides and TiCoSb, whose gaps reach 2.2 eV, it fell short of all 14 measured coefficients, typically by a third."}, "notes": ["BoltzTraP2 interpolated the bands from 328 k-points that symmetry leaves distinct, and misses further points near the edges by about 1 meV.", "Each mass is that of one parabolic band with as many holes and the same conductivity or Seebeck coefficient.", "The values without an axis are for grains of all orientations side by side. In so low a symmetry the axes are the conductivity's principal ones, which are found anew at each doping and temperature.", "While one sign of carrier conducts, the coefficient depends on how the relaxation time changes with energy, and not on its length. The second set of values has scattering in proportion to the density of states, which in doped crystals missed measurements by more, nearly always falling short, and sometimes had the wrong sign.", "Doping only moves the Fermi level in the static crystal's bands, which is crude at 10²¹ per cm³. Phonon drag and polarons are left out, and whether the crystal can be so doped or so heated isn't calculated.", "The remaining notes are on the crystal's structure and ground state.", "The gap in r²SCAN is typically 20 to 30% too narrow, by our tests."], "caution": "Some of these results are doubtful; see the notes after them.", "structure": {"cell": {"a": 6.487, "b": 10.964, "c": 6.362, "beta": 109.91}, "sites": [["Sc", "4e", 0, 0.2435, 0.25], ["Sc", "4e", 0, 0.588, 0.25], ["S", "4c", 0.25, 0.25, 0], ["S", "8f", 0.2307, 0.4117, 0.5001]], "relaxed_in": "r²SCAN", "starting_structure": "a calculated one from the Alexandria database"}, "values": {"net_doping_per_cm3": [1e+18, 1e+19, 1e+20, 1e+21], "seebeck_coefficient_microvolt_per_K": {"300 K": [425, 237, 110, 61], "600 K": [579, 385, 218, 116], "900 K": [686, 489, 303, 158]}, "seebeck_coefficient_with_scattering_by_density_of_states_microvolt_per_K": {"300 K": [349, 163, 24, -4], "600 K": [460, 265, 90, 1], "900 K": [545, 348, 161, 33]}, "seebeck_coefficient_by_axis_microvolt_per_K": {"best conducting": {"300 K": [417, 228, 97, 70], "600 K": [561, 367, 203, 126], "900 K": [674, 478, 296, 163]}, "second": {"300 K": [433, 246, 114, 59], "600 K": [575, 380, 206, 112], "900 K": [718, 520, 327, 154]}, "third": {"300 K": [439, 253, 138, 45], "600 K": [627, 432, 261, 101], "900 K": [674, 477, 290, 150]}}, "conductivity_over_relaxation_time_1e18_per_ohm_m_s": {"300 K": [0.052, 0.5, 4.1, 23], "600 K": [0.037, 0.36, 3.2, 21], "900 K": [0.026, 0.26, 2.4, 18]}, "conductivity_over_relaxation_time_by_axis_1e18_per_ohm_m_s": {"best conducting": {"300 K": [0.091, 0.87, 6.4, 33], "600 K": [0.058, 0.57, 4.8, 30], "900 K": [0.038, 0.38, 3.5, 27]}, "second": {"300 K": [0.037, 0.37, 3.3, 22], "600 K": [0.028, 0.27, 2.4, 19], "900 K": [0.021, 0.21, 2.1, 16]}, "third": {"300 K": [0.027, 0.26, 2.5, 14], "600 K": [0.025, 0.25, 2.4, 13], "900 K": [0.019, 0.19, 1.7, 12]}}, "undoped_seebeck_coefficient_microvolt_per_K": {"900 K": -409}, "undoped_seebeck_coefficient_with_scattering_by_density_of_states_microvolt_per_K": {"900 K": -404}, "undoped_seebeck_coefficient_by_axis_microvolt_per_K": {"best conducting": {"900 K": -353}, "second": {"900 K": -596}, "third": {"900 K": -280}}, "undoped_conductivity_over_relaxation_time_1e18_per_ohm_m_s": {"900 K": 3.8e-05}, "undoped_conductivity_over_relaxation_time_by_axis_1e18_per_ohm_m_s": {"best conducting": {"900 K": 5e-05}, "second": {"900 K": 3.5e-05}, "third": {"900 K": 3e-05}}, "undoped_carriers_of_each_sign_per_cm3": {"900 K": 510000000000000.0}, "fermi_level_below_the_valence_band_top_eV": {"300 K": [-0.06, 0.01, 0.11, 0.26], "600 K": [-0.2, -0.08, 0.06, 0.23], "900 K": [-0.39, -0.21, -0.02, 0.2]}, "conductivity_mass_in_electron_masses": {"300 K": [0.55, 0.56, 0.69, 1.2], "600 K": [0.77, 0.78, 0.88, 1.4], "900 K": [1.1, 1.1, 1.2, 1.5]}, "seebeck_mass_in_electron_masses": {"300 K": [0.59, 0.61, 0.87, 2.1], "600 K": [0.97, 1.0, 1.2, 2.2], "900 K": [1.5, 1.5, 1.6, 2.2]}, "highest_power_factor_over_relaxation_time_1e10_W_per_m_K2_s": {"300 K": 8.6, "600 K": 28, "900 K": 46}, "doping_at_that_power_factor_per_cm3": {"300 K": 1e+21, "600 K": 1e+21, "900 K": 1e+21}, "seebeck_coefficient_at_that_power_factor_microvolt_per_K": {"300 K": 61, "600 K": 116, "900 K": 158}, "with_a_coefficient_of_at_least_100_microvolt_per_K": {"highest_power_factor_over_relaxation_time_1e10_W_per_m_K2_s": {"300 K": 5.3}, "doping_at_that_power_factor_per_cm3": {"300 K": 1e+20}, "seebeck_coefficient_at_that_power_factor_microvolt_per_K": {"300 K": 101}}, "gap_of_these_bands_eV": 1.92}, "ground_state": {"method": "r²SCAN", "program": "dft", "energy_above_hull_meV_per_atom": 29, "magnetic_order": "none"}, "notes_on_the_results": {"notes": ["The bands are r²SCAN's, corrected by a fit to HSE06's own levels at 46 k-points. Near the edges the fit misses a point that is left out of it by about 3 meV, on average.", "The bands have a gap of 1.92 eV, against a gap of 1.33 eV in r²SCAN with spin–orbit coupling.", "Within 0.3 eV of their top, the valence bands have maxima at Γ (one valley), at Γ (one valley, 0.10 eV lower), at the zone-boundary point k = (0, 1, 0) (one valley, 0.16 eV lower) and at Γ (one valley, 0.21 eV lower). Here k is in the reciprocal axes of the conventional cell. Valleys with a barrier of under 15 meV between them count as one.", "The undoped values hang on the gap, and the coefficient above all on the assumption that electrons and holes have the same relaxation time. At 900 K they hold only for a perfect crystal, since a real one's defects can outnumber so few carriers. At 900 K the coefficient can be tens of μV/K off, since the sums count no state over 18 kT from the Fermi level. At 300 and 600 K the gap is too wide for the sums to give them.", "The highest power factor is sought among the dopings of 10¹⁷ to 10²¹ per cm³ that give the coefficient the carriers' own sign, and leave the Fermi level within 0.5 eV of the gap. At 300, 600 and 900 K it is still rising at one of those limits. At 300 K its coefficient is under 100 μV/K in size, so the carriers' own conduction of heat would leave a poor thermoelectric.", "The remaining notes are on the crystal's structure and ground state.", "The crystal lies 29 meV per atom above another structure of this formula, one from the Materials Project in space group Fddd."]}, "run_times": {"this_property": ["r²SCAN+SOC single point with band energies, 7 runs (10 atoms, 48 k-points): from 4 s (bands at 4 k-points) to 27 s (bands at 102 k-points) on 16 vCPUs, summing to 1.7 min.", "Gaussian-process model of a hybrid's correction to the bands, 3 runs: 1 to 2 s each on 4 vCPUs (AMD EPYC), summing to 4 s.", "HSE06+SOC single point with band energies, 2 runs (10 atoms, 3×3×3 k-mesh, light settings): 49 s (bands at 20 k-points) and 77 s (bands at 16 k-points) on 16 vCPUs.", "BoltzTraP2, band interpolation and Boltzmann transport (10 atoms, 7 bands, 328 irreducible k-points): 5 s on 4 vCPUs (AMD EPYC).", "BoltzTraP2, band interpolation and search for valleys (10 atoms, 7 bands, 328 irreducible k-points): 5 s on 4 vCPUs (AMD EPYC).", "Together these used 61 vCPU-minutes."]}}